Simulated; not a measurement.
{"formula": "SrCu4TiO(PO4)4", "space_group": "P42_12", "property": "magnetic ground state among collinear orders", "method": {"name": "r²SCAN", "program": "dft", "known_error": "On insulators without a U in our tests, it told rightly whether a magnet has a net moment or is an antiferromagnet in 124 of 135, missed measured ordered moments by 0.4 μB on average, and gave an order to 9 of 22 that really have none. Its competing phases and elements may have used one too. Put on one zero, their energies agreed within 0.13 meV per atom in nine of ten, but about one magnetic run in fifty ended in another state."}, "notes": ["The moments are spins alone, and a site's is that within a sphere whose radius is about 0.4 of its atom's shortest bond.", "A label such as O3 counts that element's sites, in the structure's order."], "caution": "Some of these results are doubtful; see the notes after them.", "values": {"magnetic_order": "antiferromagnetic", "kind_of_order_is_decided_in_this_method": true, "net_moment_μB_per_formula_unit": 0.0, "site_moments_μB": {"Cu": [0.69, -0.69], "O3": [0.05, -0.05], "O5": [0.05, -0.05]}, "list_of_orders": [{"order": "spins opposed in all of the Cu–Cu pairs at 3.13 Å, none at 3.63 Å and all at 6.52 Å", "energy_meV_per_magnetic_atom": -5.0}, {"order": "the ground state's order (spins opposed in all of the Cu–Cu pairs at 3.13 Å, none at 3.63 Å and none at 6.52 Å)", "energy_meV_per_magnetic_atom": -4.9}, {"order": "spins opposed in all of the Cu–Cu pairs at 3.13 Å, all at 3.63 Å and all at 6.52 Å", "energy_meV_per_magnetic_atom": -4.2}, {"order": "spins opposed in all of the Cu–Cu pairs at 3.13 Å, all at 3.63 Å and none at 6.52 Å", "energy_meV_per_magnetic_atom": -4.2}, {"order": "parallel spins", "energy_meV_per_magnetic_atom": 0}]}, "structure": {"cell": {"a": 9.519, "c": 7.025}, "sites": [["Sr", "2a", 0, 0, 0], ["Cu", "8g", 0.0196, 0.2675, 0.3993], ["Ti", "2c", 0, 0.5, 0.9863], ["P", "8g", 0.1837, 0.7266, 0.744], ["O", "2c", 0, 0.5, 0.2285], ["O", "8g", 0.0956, 0.673, 0.9109], ["O", "8g", 0.1146, 0.8455, 0.2644], ["O", "8g", 0.1312, 0.6573, 0.5543], ["O", "8g", 0.1612, 0.1865, 0.2339]], "relaxed_in": "r²SCAN", "starting_structure": "a measured one from the Crystallography Open Database"}, "measured": ["The measured magnetic order is antiferromagnetic, at 2.8 K, by nuclear magnetic resonance, on a polycrystal (Islam et al., arXiv:1805.07497, 2018).", "A real order can be non-collinear, or repeat over a longer distance than any of the few arrangements that are calculated."], "ground_state": {"method": "r²SCAN", "program": "dft", "energy_above_hull_meV_per_atom": 0}, "notes_on_the_results": {"notes": ["By their coarse meshes of k-points, the list's energies can be several meV off.", "Spins are opposed in all of the Cu–Cu pairs at 3.14 Å and in none at 3.62 Å. The spins form alternating (101) layers, 1.4 Å apart.", "This is the lowest state found from 36 collinear starts. The list's distances and energies, per Cu, are from rougher runs with fewer k-points, on the structure relaxed from parallel spins. With the two compared states relaxed and with the full k-points, this state lies 5.2 meV per Cu below parallel spins. The order that is lowest in the list has no final run to set against this one, so the pattern of the opposed spins is in doubt. The list leaves out further states, from −3.8 up.", "Without a U, the gap in r²SCAN of a compound with moments on an open d shell can be several times too narrow."]}}